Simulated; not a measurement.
{"series": "Adsorption of MeNH2 on α-Al₂O₃(0001), beyond DFT", "what_changes": "how the surface is ended", "about": "These values are gathered from the members' own records, and the series may have further members that aren't given here. A pair of members is compared in the methods that have both. The methods disagree on it if two put it in opposite orders, each by more than any stated margin, and it's otherwise too close to tell if one is within that margin. Signs are counted likewise. A percentage is null where the mean size is within the margin. Agreement between methods doesn't show that they're right.", "quantities": [{"quantity": "adsorption energy, in eV", "methods_and_checks": ["Plane-wave PAW DFT, with one adsorbate in a periodic slab's cell. A learned potential proposed the poses, r²SCAN+rVV10 relaxed the best, and the other functionals took its lowest structure, which they relaxed again on metals and left as it was elsewhere, so another form may be lower in them. Each value is for the lowest structure found in which the adsorbate stays whole, counted from the clean slab and the free adsorbate, and is negative for binding. A member that reacted in every start, or in effect in its lowest structure, is missing. Reactions weren't searched for and no barrier was calculated, so a member with no remark on a lower product may be only metastable too. Members can also differ in their cell, as each one's coverage shows, and unlike surfaces in their slab's thickness and in how fully they're ended. The methods beyond DFT are single points on r²SCAN+rVV10's structures. The RPA takes the whole slab and PBEsol's orbitals, and rSE adds renormalised single excitations. A CCSD(T)-corrected value is RPA+rSE's on the slab, or failing that r²SCAN+rVV10's, plus CCSD(T)'s difference from it on a capped cluster."], "members": [{"member": "bare α-Al₂O₃(0001)", "note": "0.7 per nm²; N bonded to the surface's Al at 1.96 Å; in RPA+rSE its class passed our check against measurements", "RPA+rSE": -2.0, "RPA": -1.92, "r²SCAN+rVV10": -2.05, "rev-vdW-DF2": -1.89, "RPBE-D3": -1.81, "HSE06-D3": -2.08, "ωB97M-V": -2.02}, {"member": "fluorinated α-Al₂O₃(0001), with 15.3 bridging F per nm²", "note": "0.7 per nm²; no bond to the surface; in r²SCAN+rVV10 its class is unchecked against measurements; in RPA+rSE its class is unchecked against measurements", "RPA+rSE": -0.25, "RPA": -0.17, "r²SCAN+rVV10": -0.28, "rev-vdW-DF2": -0.23, "RPBE-D3": -0.21, "HSE06-D3": -0.28, "ωB97M-V": -0.3}, {"member": "hydroxylated α-Al₂O₃(0001), with 15.3 bridging OH per nm²", "note": "0.7 per nm²; hydrogen-bonded; in r²SCAN+rVV10 its class is unchecked against measurements; in RPA+rSE its class is unchecked against measurements", "RPA+rSE": -0.53, "RPA": -0.41, "r²SCAN+rVV10": -0.57, "rev-vdW-DF2": -0.54, "RPBE-D3": -0.56, "HSE06-D3": -0.58, "ωB97M-V": -0.56}], "agreement": {"margin": 0.05, "all methods": {"on_each_member's_sign": {"agree": 3, "disagree": 0}, "on_each_pair's_order": {"agree": 3, "disagree": 0}}, "RPA against RPA+rSE": {"on_each_member's_sign": {"agree": 3, "disagree": 0}, "on_each_pair's_order": {"agree": 3, "disagree": 0}, "mean_difference": 0.0933, "mean_absolute_difference_as_percent_of_the_mean_size": 10.1, "mean_absolute_difference_in_changes_between_members_as_percent_of_their_mean_size": 2.3}, "r²SCAN+rVV10 against RPA+rSE": {"on_each_member's_sign": {"agree": 3, "disagree": 0}, "on_each_pair's_order": {"agree": 3, "disagree": 0}, "mean_difference": -0.04, "mean_absolute_difference_as_percent_of_the_mean_size": 4.3, "mean_absolute_difference_in_changes_between_members_as_percent_of_their_mean_size": 1.1}, "rev-vdW-DF2 against RPA+rSE": {"on_each_member's_sign": {"agree": 3, "disagree": 0}, "on_each_pair's_order": {"agree": 3, "disagree": 0}, "mean_difference": 0.04, "mean_absolute_difference_as_percent_of_the_mean_size": 5.0, "mean_absolute_difference_in_changes_between_members_as_percent_of_their_mean_size": 6.9}, "RPBE-D3 against RPA+rSE": {"on_each_member's_sign": {"agree": 3, "disagree": 0}, "on_each_pair's_order": {"agree": 3, "disagree": 0}, "mean_difference": 0.0667, "mean_absolute_difference_as_percent_of_the_mean_size": 9.4, "mean_absolute_difference_in_changes_between_members_as_percent_of_their_mean_size": 12.6}, "HSE06-D3 against RPA+rSE": {"on_each_member's_sign": {"agree": 3, "disagree": 0}, "on_each_pair's_order": {"agree": 3, "disagree": 0}, "mean_difference": -0.0533, "mean_absolute_difference_as_percent_of_the_mean_size": 5.8, "mean_absolute_difference_in_changes_between_members_as_percent_of_their_mean_size": 2.9}, "ωB97M-V against RPA+rSE": {"on_each_member's_sign": {"agree": 3, "disagree": 0}, "on_each_pair's_order": {"agree": 3, "disagree": 0}, "mean_difference": -0.0333, "mean_absolute_difference_as_percent_of_the_mean_size": 3.6, "mean_absolute_difference_in_changes_between_members_as_percent_of_their_mean_size": 1.7}}}]}